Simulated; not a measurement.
{"molecule": "N2", "what": "How nitrogen ionises, takes up an electron and breaks into ions, in the gas", "formula": "N2", "smiles": "N#N", "about": "Each species is calculated as one molecule in vacuum, in its lowest form found. Molecules are chosen to fill series, and some have never been made.", "series": ["The ions of N2Hₙ, in the gas", "The ions of N2Fₙ, in the gas", "The ions of the elements' diatomic molecules, in the gas", "The ions of diatomic nitrides, in the gas", "Ions by the loss of N from diatomic nitrides, in the gas"], "method": {"program": "PySCF 2.15.1, with density fitting. Our own code converges most of its orbitals, by direct minimisation, moves the atoms, and does some of its sums in a faster order.", "structures": "Relaxed in ωB97X-D3(BJ) and def2-TZVP (def2-SVP on C and H past 12 atoms), with core potentials beyond Kr, and with diffuse s and p functions for an anion. Differences of its forces gave the harmonic vibrations. Hirshfeld's charges and spins rest on spherical, spin-restricted Hartree–Fock atoms in their ground configurations, with fractional fillings.", "search": "A neutral's shapes, conformers and spins were searched with the learned potential OrbMol-v2, and then with DFT. Each ion was relaxed in its likely spins, first in def2-SVP, from the neutral's structure, from forms that the potential proposed and, with up to 8 atoms, from stretched and bent ones. It's the lowest form that any start reached, even if its bonds changed. Other isomers weren't searched for, and may lie lower.", "energies": "Differences of single points on those structures, with all electrons and scalar relativity (X2C), in x2c-TZVPPall with diffuse s, p and d functions (on H, x2c-TZVPall with a diffuse s). Each electronic state is the lowest found in ωB97X-D3(BJ), and the other methods start from it. Open shells are unrestricted, and so is a singlet where that was found to lower it. The main method is ωB97M-V, whose VV10 term is added after convergence, and B2GP-PLYP is a double hybrid. Each species has the spin that is lowest in ωB97M-V, unless all three other functionals put another lower. PBE0, and r²SCAN more so, tend to spread a hole or an extra electron too widely, which makes such ions too stable. An anion counts only if it holds its electron, in ωB97M-V and at its own structure, since the energy of one that doesn't depends on the basis.", "CCSD(T)": "On BHandHLYP's determinant of the same state, in x2c-QZVPPall with diffuse s to f functions (on H, x2c-TZVPPall with diffuse s and p). The empty orbitals are cut to the natural ones with fillings over about 10⁻⁴, and MP2 adds the rest. The valence is correlated, with the outer core of groups 1 to 12 and the filled d shell of groups 13 and 14. It isn't extrapolated to a complete basis.", "shared_terms": "Every method's value includes the same spin–orbit shift, from two-component X2C with Boettger's screening, in a split-valence basis, with 30% exact and 70% non-collinear Slater exchange, whose spin part is scaled where a transition metal's spin would otherwise change. In tests that scaling itself lowered a state by up to 0.14 eV (2% of an ionisation energy), and which states had it isn't recorded. The shift can also miss much of a degenerate level's lowering, which matters most in small radicals of heavy metals. Adiabatic values and thresholds are for 0 K, with the same unscaled zero-point energies. Vertical ones have none. An affinity is positive where the anion lies below the neutral.", "neutrals_whose_search_was_refined_in_PBE0-D3(BJ)_in_dft": ["N2"]}, "checks_against_measurements": ["On 58 measured vertical ionisation energies of main-group molecules (all closed-shell, and mostly halides, hydrides and organics), ωB97M-V is off by a mean of 0.14 eV (1.3%), which passes the limit of 3% that was set beforehand, as do its trends. Its mean signed error is -0.7%, and its largest is 0.64 eV. Its differences between related molecules are 8% off, and 123 of the 123 that are clearly not zero have the right sign. The other methods' mean errors are PBE0-D3(BJ) 2.6% on 58, r²SCAN-D4 3.9% on 58, B2GP-PLYP-D3(BJ) 1.5% on 58, CCSD(T) 0.8% on 57.", "On 34 measured adiabatic ionisation energies of main-group molecules (mostly small hydrides, halides and alkyls, and none of Ga, In, Sn or Zn), ωB97M-V is off by a mean of 0.16 eV (1.6%), which passes the limit of 3% that was set beforehand, as do its trends. Its mean signed error is -1.5%, and its largest is 0.49 eV. Its differences between related molecules are 6% off, and 62 of the 63 that are clearly not zero have the right sign. The other methods' mean errors are PBE0-D3(BJ) 2.0% on 52, r²SCAN-D4 2.6% on 52, B2GP-PLYP-D3(BJ) 1.4% on 52, CCSD(T) 0.7% on 52. Cases that ωB97M-V was probably fitted to don't count for it.", "On 16 measured thresholds of dissociative ionisation (of halomethanes, three hydrides and three carbonyls), ωB97M-V is off by a mean of 0.25 eV (2.1%), which passes the limit of 3% that was set beforehand, as do its trends. Its mean signed error is -2.1%, and its largest is 0.86 eV. Its differences between related molecules are 8% off, and 20 of the 21 that are clearly not zero have the right sign. The other methods' mean errors are PBE0-D3(BJ) 0.8% on 16, r²SCAN-D4 2.1% on 16, B2GP-PLYP-D3(BJ) 4.0% on 16, CCSD(T) 1.0% on 14.", "Vertical affinities and the other thresholds have no check of their own."], "check_of_the_search": "120 of these molecules, of up to 25 atoms, were drawn at random and calculated again from other starts, with twice the search. Of 63 main-group ones, 59 kept their ionisation energies and adiabatic affinity within 0.05 eV (about 0.5% of an ionisation energy), and in 1 a value changed by over 0.2 eV or only one search found the ion. Of 57 with a transition metal, 54 kept their ionisation energies and adiabatic affinity within 0.05 eV (about 0.5% of an ionisation energy), and in none a value changed by over 0.2 eV or only one search found the ion.", "check_in_a_second_code": "Psi4 1.11 repeated ωB97M-V's single points for 56 small molecules drawn at random, from its own first guess and with no search for the electronic state. Of 99 adiabatic ionisation energies and affinities, 88 agree within 0.02 eV (about 0.2% of an ionisation energy, or 1% of an affinity), and 9 differ by over 0.1 eV. In 8 of those Psi4's total energies are the higher, as they would be if it stopped in a higher state. The median difference is 0.3 meV. ", "doubts": ["Some of these results are doubtful; see the notes after them."], "ionisation": {"vertical_ionisation_energy": {"eV": {"ωB97M-V": 15.97, "PBE0-D3(BJ)": 15.75, "r²SCAN-D4": 15.58, "B2GP-PLYP-D3(BJ)": 15.61, "CCSD(T)": 15.59}, "agreement": "They agree on its sign, and span 0.39 eV (2% of ωB97M-V's).", "of_which_eV": {"spin–orbit": 0.0}}, "adiabatic_ionisation_energy": {"eV": {"ωB97M-V": 15.95, "PBE0-D3(BJ)": 15.73, "r²SCAN-D4": 15.56, "B2GP-PLYP-D3(BJ)": 15.57, "CCSD(T)": 15.54}, "agreement": "They agree on its sign, and span 0.41 eV (3% of ωB97M-V's).", "of_which_eV": {"zero-point": -0.01, "spin–orbit": 0.0}}, "the_ion's_relaxation_from_the_neutral's_structure_in_ωB97M-V_eV": -0.01, "the_orbital_that_is_emptied_in_ωB97M-V": {"percent_on": {"N 2p": 62, "N 2s": 32, "beyond the free atoms' filled and partly filled shells": 6}, "rms_radius_Å": 1.2, "without_that_electron_it_is_a": "doublet"}}, "attachment": {"notes": ["At the neutral's structure, N2⁻ isn't bound in these calculations, so no vertical affinity is given.", "No form of N2⁻ was found that holds its electron and lies less than 1 eV above N2, in ωB97X-D3(BJ) and without zero-point energy."]}, "breaking": {"a_threshold_is": "The least energy that an electron has to bring, for two parts at rest in their lowest forms. An ion can appear later than that, since no barrier or rate of breaking is calculated, and attachment happens only at the molecule's resonances, which aren't calculated either. A negative threshold means that the step gives out energy. To break a bond into neutrals or an ion pair, an electron usually has to excite the molecule first, which can take several eV more than the energy given. Only the breaks that are listed were calculated, and another, such as one within a ligand or the loss of H2 or HX, may need less.", "breaks": [{"parts": [{"species": "N", "name": "nitrogen atom", "spins": {"N": "quartet", "N⁺": "triplet"}, "in_ωB97M-V_eV": {"adiabatic ionisation energy": 14.53}, "notes": ["The lowest form found of N⁻ doesn't hold its electron in ωB97M-V."]}], "thresholds": [{"bond dissociation energy at 0 K": "N2 → N + N", "eV": {"ωB97M-V": 9.81, "PBE0-D3(BJ)": 9.61, "r²SCAN-D4": 9.37, "B2GP-PLYP-D3(BJ)": 9.62, "CCSD(T)": 9.56}, "agreement": "They agree on its sign, and span 0.44 eV (4% of ωB97M-V's).", "of_which_eV": {"zero-point": -0.15, "spin–orbit": 0.0}}, {"dissociative ionisation": "e⁻ + N2 → N⁺ + N + 2 e⁻", "eV": {"ωB97M-V": 24.34, "PBE0-D3(BJ)": 24.3, "r²SCAN-D4": 24.17, "B2GP-PLYP-D3(BJ)": 24.12, "CCSD(T)": 24.06}, "agreement": "They agree on its sign, and span 0.28 eV (1% of ωB97M-V's).", "of_which_eV": {"zero-point": -0.15, "spin–orbit": 0.0}, "dissociation_energy_of_N2⁺_into_these_in_ωB97M-V_eV": 8.38}]}]}, "structures": [{"species": "N2", "spin": "singlet", "in_ωB97X-D3(BJ)": {"parts": [{"part": "N", "count": 1, "Hirshfeld_charge_e": 0.0}, {"part": "N", "count": 1, "distances_Å": {"N–N": 1.091}, "Hirshfeld_charge_e": 0.0}], "zero_point_energy_eV": 0.155, "harmonic_wavenumbers_cm⁻¹": "2493", "atoms_Å": "N 0.000 0.000 0.000; N -1.090 0.043 0.029"}}, {"species": "N2⁺", "spin": "doublet", "⟨S²⟩_in_ωB97M-V": 0.75, "starts_relaxed": {"by DFT": 4}, "in_ωB97X-D3(BJ)": {"parts": [{"part": "N", "count": 1, "Hirshfeld_charge_e": 0.5, "Hirshfeld_spin": 0.5}, {"part": "N", "count": 1, "distances_Å": {"N–N": 1.104}, "Hirshfeld_charge_e": 0.5, "Hirshfeld_spin": 0.5}], "zero_point_energy_eV": 0.147, "harmonic_wavenumbers_cm⁻¹": "2368", "atoms_Å": "N 0.000 0.000 0.000; N -1.099 0.034 0.101"}}], "notes_on_the_results": {"doubts": ["ωB97M-V's vertical ionisation energy is 0.39 eV (3%) above the measured value that our check had for this molecule. CCSD(T) is within 0.01 eV of it.", "ωB97M-V's adiabatic ionisation energy is 0.37 eV (2%) above the measured value that our check had for this molecule. CCSD(T) is within 0.04 eV of it.", "ωB97M-V is 0.41 eV from CCSD(T) for the adiabatic ionisation energy (and over 0.35 eV for the vertical ionisation energy), so the main value is unsure."]}, "run_times": ["ωB97X-D3(BJ) relaxations of a neutral species, with its vibrations, and its single points in four functionals and with spin–orbit coupling, and its ions at that structure, its Hartree–Fock orbitals and its dipole in small fields, in PySCF, 2 runs (1 to 2 atoms): 27 to 31 s each on 4 vCPUs (AMD EPYC).", "CCSD(T) in a quadruple-zeta basis, in PySCF, 4 runs (1 to 2 atoms): 6 to 13 s each on 4 vCPUs (AMD EPYC).", "ωB97X-D3(BJ) relaxations of a cation, with its vibrations, and its single points in four functionals and with spin–orbit coupling, in PySCF, 2 runs (1 to 2 atoms): 13 to 27 s each on 4 vCPUs (AMD EPYC).", "ωB97X-D3(BJ) relaxations of an anion, in PySCF, 2 runs (1 to 2 atoms): 14 to 15 s each on 4 vCPUs (AMD EPYC)."]}